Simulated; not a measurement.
{"film": "amorphous In–Ga–Zn oxide (In:Ga:Zn = 2:1:3)", "defect": "one H in an oxygen vacancy", "method": "Plane-wave PAW DFT in VASP 6.6.1, with the potentials In_d, Ga_d_GW, Zn, O and H, at 450 eV, in a periodic amorphous cell of about 72 metal atoms, made self-consistent at the one k-point (¼, ¼, ¼). Each run begins with a rough one in PBEsol, which in a charged cell gives a BRMIX warning, as it starts from neutral atoms. Every run is a single point at a structure that r²SCAN relaxed in our DFT code, in a cell that a learned potential had quenched. A defect's structure is a minimum from a search about one site. It needn't be the lowest there, nor its charge the stable one. The cell has one defect for about 100 O, and a uniform background cancels any charge. Its O are matched to the perfect film's by the least movement, which also names any vacant site, and a distance from the defect is from the nearest of that site and its H. r²SCAN and LAK are meta-GGAs, and HSE06 is a screened hybrid. A shift is a core electron's binding energy, as XPS sees it, less its element's mean in the perfect cell. An initial-state shift has no hole, and is that of the depth of r²SCAN's 1s level, for the metals too. A shift with the hole comes from the cost in total energy of taking an electron from one atom's O 1s, In 3d, Ga 2p or Zn 2p shell and out of the cell, while the valence electrons relax, without spin, and the atoms and the other core electrons are held. That cost less the 1s level's depth is set against its mean over eight O, or two atoms of that metal, drawn at random from the perfect cell, and the difference is added to the initial-state shift. A defect's cell is aligned with the perfect one on the levels of the half of the atoms that lie furthest from the defect. The atoms described are any hydroxyl's O, the nearest metal to any H on metal and, where electrons are trapped, the nearby metal or pair of metals whose spheres gain most s electrons in r²SCAN. Beside an H, those must also match the metals that hold the electrons in our DFT code. If that leaves no O or no metal, the most changed one is added, which is that within 4 Å whose 1s level the defect moves most, up or down. In, Ga and Zn count as bonded to O within 2.65, 2.35 and 2.5 Å, and to H within 2.45, 2.2 and 2.25, and H to O within 1.3.", "film's_making": "The film is modelled by 7 cubic, periodic and stoichiometric cells of 162 atoms, with no surface and no hydrogen of their own. A learned potential cooled each from a melt, at 10 K/ps from 1,900 to 700 K, at no pressure. 3 more of this film's cells were dropped for beginning to crystallise. r²SCAN relaxed the cells to zero pressure, though a cube keeps a shear stress of about 1 GPa, and aged them: it put a vacancy (neutral, and +2) or a proton at each O, or a hydride beside each metal atom, relaxed, undid that and relaxed again, and kept any form that was over 0.04 eV lower with no O–O or metal–metal bond. A wider search can still find lower ones. A sputtered or ALD film isn't made so, and its structure may differ.", "known_errors": "An initial-state shift can have the wrong sign beside a defect: in our first 450 or so defects, r²SCAN's hole added 0.4 to 1.0 eV at a hydroxyl, and took 0.3 to 1.0 eV from a metal with trapped electrons, 0.2 ± 0.1 from a hydride's metal and 0.1 ± 0.2 from an O beside a vacancy. Beside a charged defect that was alone, with no free carriers, the shifts would be roughly 0.2 eV higher for each positive charge and lower for each negative one, which can be 100% of them, and that isn't added. The few drawn atoms leave the zero of the shifts with a hole unsure by about 0.04 eV, or 8% of a shift of 0.5 eV. In five defects' cells, a cutoff of 600 eV or four k-points moved r²SCAN's shifts by at most 0.01 eV, or 2% of their mean size. Between gases, such shifts were within about 5% of those of PySCF with all electrons, though each metal had only two or three gases. No larger cell was tried, and no second code has repeated a film.", "lab_check": "Against hydroxyls' measured O 1s shifts in eight crystalline hydroxides and oxyhydroxides, r²SCAN's were 14% (0.16 eV) off on average, mostly too small, which passes our bar of 25%. LAK's and HSE06's were 12% off. In amorphous InGaZnO₄, ZnGa₂O₄ and ZnAl₂O₄, seven separations of O 1s from a metal's line, less the same in that metal's own oxide, were 92% (0.23 eV) off in r²SCAN, which misses that bar, though the sources themselves scatter by 0.1 to 0.3 eV. The shifts of metal–metal bonds in GaSe and InSe had the right sign and were 33% too small, but are too few for a test. No shift at a vacancy or a hydride was checked.", "series": "XPS shifts: single H atoms in oxygen vacancies in amorphous In–Ga–Zn oxide (In:Ga:Zn = 2:1:3)", "cell": {"name": "cell 6, site 121", "atoms_with_no_defect": "In24 Ga12 Zn36 O90", "side_Å": 12.56, "film's_density_g/cm³": 6.06}, "charge": "+1", "hydrogen_is": "H on metal", "metals_about_the_vacant_site_in_the_perfect_film": "In2Ga", "atoms_within_4_Å_of_the_defect_or_described_below,_by_their_numbers_in_this_cell,_xyz_in_Å": "the vacant site: -0.06 0.07 0.36; H 161: 0.00 0.00 0.00; In 1: -0.42 1.72 -0.86; In 12: 1.09 -1.55 -0.73; O 103: -1.24 0.32 -2.31; Ga 27: -0.39 0.40 3.04; O 138: 1.66 -0.15 -2.23; O 89: -0.83 -1.38 2.66; O 86: -1.82 1.23 2.25; O 104: 2.78 -0.53 0.32; O 96: 1.47 2.47 -0.19; O 113: -2.84 -0.73 0.04; Ga 31: -2.19 -1.16 -1.64; Zn 47: -2.14 -1.93 1.31; O 151: -0.93 -2.55 -1.62; Zn 70: 2.76 1.24 -0.98; O 85: 1.12 -2.82 1.00; O 156: 1.46 -0.01 3.16; O 125: -2.14 2.54 -0.07; Zn 69: 1.30 -1.93 2.74; Zn 41: 3.06 0.31 2.06; In 21: -3.50 1.15 0.89; O 77: 0.41 3.00 2.58; Ga 30: 1.83 3.11 1.49; In 7: 0.43 -0.43 -3.92", "about_this_form": ["The film doesn't go back once this defect is undone, so its changes include a lasting rearrangement."], "atoms": [{"line": "O 1s of atom 89", "is": "the most changed O within 4 Å", "neighbours_(and_how_many_O_each_metal_has)": "Ga at 1.87 Å (4 O), Zn at 1.96 Å (4 O), In at 2.12 Å (5 O), Zn at 2.20 Å (5 O)", "from_the_defect_Å": 2.83, "in_the_perfect_film": "Zn at 1.94 Å (4 O), Ga at 2.01 Å (5 O), In at 2.11 Å (5 O), Zn at 2.14 Å (5 O)", "moved_from_there_Å": 0.04, "initial-state_shift_in_r²SCAN_eV": 0.04, "of_which_the_change_from_the_perfect_film_eV": 0.39, "shift_with_the_hole_eV": {"r²SCAN": 0.15, "LAK": 0.15, "HSE06": 0.15}}, {"line": "In 3d of atom 1", "is": "the nearest metal to an H on metal", "neighbours": "O at 2.07, 2.14, 2.17 and 2.23 Å; H at 1.97 Å; nearest metal Zn at 3.22 Å", "from_the_defect_Å": 1.97, "in_the_perfect_film": "O at 2.09, 2.09, 2.13, 2.20 and 2.22 Å; nearest metal Zn at 3.21 Å", "moved_from_there_Å": 0.06, "initial-state_shift_in_r²SCAN_eV": 0.72, "of_which_the_change_from_the_perfect_film_eV": 0.61, "shift_with_the_hole_eV": {"r²SCAN": 0.55, "LAK": 0.55, "HSE06": 0.58}}], "other_atoms_within_4_Å": {"columns": "the atom (and its neighbours), its distance from the defect in Å, its initial-state shift in r²SCAN, and the change in that from the perfect film, in eV", "rows": ["In 12 (5 O and 1 H, was 6 O) 2.03 0.22 0.29", "O 103 (In2GaZn) 2.64 0.72 0.20", "Ga 27 (4 O, was 5 O) 2.72 0.08 0.21", "O 138 (In2Zn2) 2.78 -0.01 0.14", "O 86 (In2GaZn) 2.83 -0.31 0.19", "O 104 (InGaZn2) 2.85 -0.54 0.07", "O 96 (InGaZn2) 2.88 0.50 0.39", "O 113 (InGaZn) 2.91 0.24 0.01", "Ga 31 (4 O) 2.97 0.14 0.02", "Zn 47 (4 O) 3.04 0.32 0.04", "O 151 (InGaZn2) 3.16 0.66 0.12", "Zn 70 (5 O) 3.18 -0.06 0.12", "O 85 (InGaZn2) 3.19 0.19 0.11", "O 156 (GaZn3) 3.19 0.39 0.11", "O 125 (In3Zn) 3.26 0.00 0.31", "Zn 69 (5 O) 3.39 -0.51 0.06", "Zn 41 (4 O) 3.56 -0.09 -0.04", "In 21 (6 O) 3.65 -0.05 0.00", "O 77 (InGa2) 3.71 0.05 -0.01", "Ga 30 (4 O) 3.75 -0.14 0.00", "In 7 (6 O) 3.97 0.19 0.05"]}, "initial-state_shifts_in_r²SCAN_of_the_cell's_89_O": {"mean_change_from_the_perfect_film_of_the_12_within_4_Å_eV": 0.17, "greatest_eV": {"here": 0.75, "at_the_same_sites_in_the_perfect_film": 0.96}, "number_over_+0.8_eV": {"here": 0, "at_the_same_sites_in_the_perfect_film": 1}}, "rough_addition_to_the_shifts_beside_the_defect_if_it_were_alone,_with_no_background_or_free_carriers,_as_a_point_charge_in_the_film's_calculated_static_permittivity_eV": 0.18, "mean_seconds_for_one_hole_on_16_vCPUs,_with_the_last_two_starting_from_r²SCAN's_orbitals": {"the start in PBEsol": 216, "r²SCAN": 296, "LAK": 342, "HSE06": 2410}, "run_times": ["r²SCAN ground state, with core levels and field gradients, in VASP, 2 runs (162 atoms): 513 to 612 s each on 16 vCPUs (Intel Xeon).", "single points with a core hole in r²SCAN, then LAK, then HSE06, in VASP, 2 runs (162 atoms): 3,189 to 3,342 s each on 16 vCPUs (Intel Xeon).", "LAK ground state, with core levels and field gradients, in VASP (162 atoms): 590 s on 16 vCPUs (Intel Xeon).", "HSE06 ground state, with core levels and field gradients, in VASP (162 atoms): 4,531 s on 16 vCPUs (Intel Xeon)."]}